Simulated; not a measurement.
{"formula": "Tb2Ge2O7", "space_group": "P4_12_12", "property": "Bader charges", "method": {"name": "r²SCAN, with Bader's analysis of the density", "program": "our DFT code", "known_error": "In our tests on ten compounds of lanthanides with 4f in the core, our DFT code's charge on the lanthanide was 0.03 to 0.08 e higher than VASP's, and no other element's differed by more."}, "notes": ["Sites are numbered by element in the order of the structure's list, and are given only where an element's atoms differ by 0.05 e or more.", "A Bader charge is not an oxidation state: in a salt it's usually smaller, and in an alloy it also counts how the atoms share the space.", "Our own script averages the atoms' charges, and gives any maximum of the density on a bond between two like atoms of a non-metal or metalloid to those atoms.", "The remaining notes are on the crystal's structure and ground state.", "Tb is calculated as trivalent, with its 4f electrons held in the core, so their moment and levels are left out. Its PAW file is pslibrary's, regenerated with an added f projector that was set by agreement with VASP.", "Tb's filled 4f level can really lie above the anions' bands, and narrow the gap greatly.", "The gap in r²SCAN is usually too narrow, unless a real 4f level lies inside it."], "structure": {"cell": {"a": 6.834, "c": 12.456}, "sites": [["Tb", "8b", 0.1246, 0.352, 0.1149], ["Ge", "8b", 0.0994, 0.1533, 0.63], ["O", "4a", 0.8038, 0.8038, 0], ["O", "8b", 0.0301, 0.0764, 0.874], ["O", "8b", 0.0626, 0.6621, 0.1783], ["O", "8b", 0.1431, 0.314, 0.2953]], "relaxed_in": "r²SCAN", "starting_structure": "a calculated one from the Materials Project"}, "values": {"mean_charges_e": {"Tb": 2.26, "Ge": 2.48, "O": -1.35}, "charges_of_unlike_sites_e": {"O1": -1.32, "O2": -1.35, "O3": -1.38, "O4": -1.34}, "mean_basin_volumes_Å3": {"Tb": 13.7, "Ge": 7.9, "O": 14.6}}, "ground_state": {"method": "r²SCAN", "program": "our DFT code", "energy_above_hull_meV_per_atom": 0, "magnetic_order_without_4f_moments": "none"}, "run_times": {"this_property": ["Our DFT code, r²SCAN single point with Bader charges (44 atoms, 64 k-points): 32 s on 16 vCPUs (AMD EPYC)."]}}